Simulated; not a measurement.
{"formula": "Cr7Al45", "space_group": "C2/m", "property": "surface energy and work function", "of": {"face": "(1 0 0)", "terminations": ["2 Al, with Al at 0.24 Å and Al at 0.74 Å beneath it as cut", "2 Al, with 2 Al at 0.32 Å and 2 Al at 0.49 Å beneath it as cut"]}, "method": {"name": "r²SCAN on a slab", "program": "dft", "known_error": "In our r²SCAN tests on four faces of Fe and Ni, work functions were 0.25 to 1.0 eV too low, and Fe's mean surface energy matched measurement; other magnets' are untested."}, "notes": ["The slab was started in the crystal's magnetic order, and no other was tried at the face.", "The surface stress is rough: in our test on one face of a metal, it went from 0.8 to 1.9 N/m with the mesh and the thickness.", "The moments are sizes, for each element's outermost atoms, however deep those lie. Each is within a sphere whose radius is about 0.4 of its atom's shortest bond, so a change in that bond at the face changes the value by that alone.", "The cut breaks 41.7 Al–Al (2.64 to 3.13 Å) and 9.8 Cr–Al (2.46 to 2.76 Å) bonds per nm², for the two new faces together.", "The slab's two sides differ, so its energy and stress are their means, and any pair of numbers is in the order of the terminations.", "The slab is bare and stoichiometric. A learned potential (PET-OMat) chose its cut and starting positions, from which r²SCAN relaxed it, with its middle held. A reconstruction may have been missed, and no other thickness was tried.", "The remaining notes are on the crystal's structure and ground state.", "r²SCAN puts the magnetic metals Cr, Fe and Co too low in energy beside many of their compounds, so one that has been made can seem unstable, most of all where that element is among its competing phases.", "r²SCAN can give a metal moments that are too large, or that the real one lacks, and can choose the wrong order."], "caution": "Some of these results are doubtful; see the notes after them.", "structure": {"cell": {"a": 20.454, "b": 7.501, "c": 10.857, "beta": 107.5}, "sites": [["Cr", "2a", 0, 0, 0], ["Cr", "4i", 0.2506, 0, 0.2395], ["Cr", "8j", 0.085, 0.3275, 0.4176], ["Al", "2d", 0, 0.5, 0.5], ["Al", "4i", 0.0806, 0, 0.4406], ["Al", "4i", 0.0893, 0, 0.8453], ["Al", "4i", 0.1287, 0, 0.1131], ["Al", "4i", 0.2243, 0, 0.992], ["Al", "4i", 0.292, 0, 0.5136], ["Al", "4i", 0.3741, 0, 0.3668], ["Al", "4i", 0.3851, 0, 0.7718], ["Al", "4i", 0.4775, 0, 0.243], ["Al", "8j", 0.0362, 0.1882, 0.2055], ["Al", "8j", 0.0455, 0.1963, 0.6222], ["Al", "8j", 0.0689, 0.3162, 0.9906], ["Al", "8j", 0.1646, 0.3068, 0.8534], ["Al", "8j", 0.1812, 0.187, 0.3543], ["Al", "8j", 0.1899, 0.1869, 0.6177], ["Al", "8j", 0.2066, 0.3118, 0.1339]], "relaxed_in": "r²SCAN", "starting_structure": "a calculated one from the Materials Project", "slab": {"atoms": 104, "thickness_A": 19.5, "surface_cell": {"a": 7.5, "b": 10.86, "gamma": 90.0}}}, "values": {"mean_surface_energy_J_per_m2": 1.31, "work_function_eV": [4.48, 4.18], "mean_tensile_surface_stress_averaged_over_directions_N_per_m": 1.5, "outer_atoms_move_out_from_slab_middle_A": [{"Al": {"least": 0.07, "greatest": 0.33}}, {"Al": -0.06}], "moment_within_spheres_of_topmost_atoms_μB": [{"Cr": 2.68}, {"Cr": 2.06}], "their_moment_within_spheres_in_the_crystal_μB": [{"Cr": 0.38}, {"Cr": 0.95}]}, "ground_state": {"method": "r²SCAN", "program": "dft", "energy_above_hull_meV_per_atom": 20, "magnetic_order": "antiferromagnetic"}, "notes_on_the_results": {"notes": ["Another cut of this face, which the learned potential puts about as low or lower, wasn't calculated to the end or failed a check."]}, "run_times": {"this_property": ["The learned potential PET-OMat, first guess at the structure, which DFT may not use (104 atoms): 8 s on 4 vCPUs (AMD EPYC).", "The learned potential PET-OMat, screening and relaxations of candidate slabs, 6 runs: from 8 s (at most 96 atoms) to 2.2 min (at most 200 atoms, 3 faces) on 16 vCPUs, summing to 5.5 min.", "r²SCAN relaxation in a fixed cell, 6 runs (104 atoms, spin-polarised, cell with vacuum): from 38 min (10 k-points, 4 steps) to 1.9 h (20 k-points, 5 steps) on 16 vCPUs, summing to 6.8 h.", "r²SCAN relaxation in a fixed cell (104 atoms, 20 k-points, spin-polarised, cell with vacuum, 6 steps): 6.6 h on 32 vCPUs (AMD EPYC).", "r²SCAN single point, 6 runs (104 atoms, spin-polarised, cell with vacuum): from 31 min (24 k-points) to 54 min (40 k-points) on 16 vCPUs (AMD EPYC), summing to 4.0 h.", "r²SCAN single point, 4 runs (104 atoms, spin-polarised): from 26 min (168 k-points) to 75 min (40 k-points, cell with vacuum) on 32 vCPUs (AMD EPYC), summing to 2.7 h.", "r²SCAN relaxation in a fixed cell, with its SCF unconverged (104 atoms, 20 k-points, spin-polarised, cell with vacuum, 2 steps): 1.8 h on 16 vCPUs (AMD EPYC).", "Together these used 499 vCPU-hours.", "These runs were for 7 cuts of its faces together."]}}